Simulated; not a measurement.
{"formula": "Ba2Au5Ga4", "space_group": "Fmmm", "property": "Mössbauer parameters", "of": {"nucleus": "197Au"}, "method": {"name": "r²SCAN", "program": "dft", "known_error": "Those of linear gold(I) were 11 to 38% too small, and those of square-planar gold(III) up to 1.9 mm/s off, most of all where the measured one is near zero."}, "notes": ["Spin–orbit coupling is left out, which can move the gradients at and beside Au. In our tests it moved some heavy elements' by next to nothing, and Bi's in Bi₂Se₃ by over half.", "Where the asymmetry is near 1, the signs and Vzz's axis say little.", "The line was fitted to shifts from −1.47 to +2.45 mm/s, so one outside that range may be further off."], "values": {"sites": {"Au1": {"isomer_shift_mm_per_s": null, "quadrupole_splitting_mm_per_s": -1.97, "Vzz_1e21_V_per_m2": -16.7, "asymmetry": 0.83, "Vzz_axis": "along c"}, "Au2": {"isomer_shift_mm_per_s": null, "quadrupole_splitting_mm_per_s": 0.98, "Vzz_1e21_V_per_m2": 9.14, "asymmetry": 0.2, "Vzz_axis": "at 79° to its shortest bond (to Ga)"}, "Au3": {"isomer_shift_mm_per_s": null, "quadrupole_splitting_mm_per_s": 1.09, "Vzz_1e21_V_per_m2": 10.1, "asymmetry": 0.33, "Vzz_axis": "along b"}}}, "structure": {"cell": {"a": 6.263, "b": 10.988, "c": 14.873}, "sites": [["Ba", "8i", 0, 0, 0.3611], ["Au", "4a", 0, 0, 0], ["Au", "8e", 0.25, 0.25, 0], ["Au", "8f", 0.25, 0.25, 0.25], ["Ga", "16m", 0, 0.161, 0.1269]], "relaxed_in": "r²SCAN", "starting_structure": "a calculated one from the Alexandria database"}, "ground_state": {"method": "r²SCAN", "program": "dft", "energy_above_hull_meV_per_atom": 64, "magnetic_order": "none"}, "notes_on_the_results": {"notes": ["The parameters are for atoms at rest. Velocities are for the γ ray of 77.3 keV. The splitting has the sign of eQVzz, for the ground level's tabulated quadrupole moment Q of +547 mb (Stone, IAEA, INDC(NDS)-0833, 2021). A site's number counts its element's sites in the structure's order.", "At Au1 the isomer shift comes out as +3.57 mm/s.", "At Au2 the isomer shift comes out as +3.42 mm/s.", "At Au3 the isomer shift comes out as +3.95 mm/s.", "By Löwdin's projections in the DFT code, Au1's d orbitals hold 9.61 electrons, and dxy + dx²−y² − (dxz + dyz)/2 − dz² is +0.07, with z along the axis of Vzz; Au2's d orbitals hold 9.63 electrons, and dxy + dx²−y² − (dxz + dyz)/2 − dz² is −0.09, with z along the axis of Vzz; Au3's d orbitals hold 9.61 electrons, and dxy + dx²−y² − (dxz + dyz)/2 − dz² is −0.03, with z along the axis of Vzz. These counts move charge from anions to cations, so they compare only between sites with like neighbours, and to about 0.03 electron. A positive imbalance makes Vzz more positive, but uneven p orbitals, which aren't counted, often outweigh it.", "The isomer shift is against a source in Pt, from the density at the nucleus by a straight line that is fitted to the measured shifts of 12 sites. It misses those by nearly a fifth of their range, so the shift isn't given as a value."]}, "run_times": {"this_property": ["r²SCAN single point with electric field gradients (11 atoms, 720 k-points): 1.9 min on 4 vCPUs (Intel Xeon).", "r²SCAN single point with electric field gradients on a coarser k-mesh as a check (11 atoms, 8×8×8 k-mesh): 58 s on 4 vCPUs (Intel Xeon).", "r²SCAN single point (11 atoms, 8×8×8 k-mesh): 19 s on 16 vCPUs (AMD EPYC).", "Together these used 17 vCPU-minutes."]}}